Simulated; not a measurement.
{"formula": "Pd6ZnSi", "space_group": "I4/mmm", "property": "orbital make-up of the electronic states", "method": {"name": "r²SCAN, with Löwdin's projections of the states", "program": "our DFT code", "known_error": "In our tests on 61 crystals, our DFT code and VASP agreed within 0.05 eV on a centre and 1 point on a share nine times in ten, but another choice of orbitals often changes a share by 10 to 60% of itself, and typically moves a centre by 0.1 eV, or by 0.3 for an early metal's d and 0.7 for a metal's p."}, "notes": ["Our DFT code projects the states on free atoms' orbitals, made orthogonal by Löwdin's method, and our own script averages over energy, so counts and shares are approximate.", "A shell's centre is the mean energy of the middle 80% of its filled states, over all its element's atoms, and its marks are the means around their 10% and 90% points. Its count includes its share of the bonds, so a formally empty shell has one too.", "In our tests against measurement (in arXiv:1505.05245 and arXiv:2007.11150), r²SCAN put the d states of Zn and Cd 1.6 to 3.2 eV too high.", "Energies are from the Fermi level, and states are counted down to −12 eV, or −17 for Zn 3d and Si 3p. A shell may have gaps between its marks, so its centre is a mean and needn't be a level. Weight in a distant band can pull a mark far out, and the centre too.", "Densities of states are of both spins, and are converged to about 5%, except beside narrow peaks and in dips. Those at the Fermi level are averaged over about 0.1 eV, so beside a steep edge they take in its tail.", "The rest of the states lies in shells that aren't named, such as most elements' outer s, or in no orbital, as between the atoms. Most metals' empty p shells aren't projected on, so their neighbours' counts and shares take in part of that weight."], "values": {"filled_shells": {"Pd 4d": {"electrons_per_atom": 9.4, "centre_eV": -2.92, "lower_mark_eV": -5.1, "upper_mark_eV": -0.9}, "Zn 3d": {"electrons_per_atom": 10.0, "centre_eV": -7.66, "lower_mark_eV": -7.9, "upper_mark_eV": -6.3}, "Si 3p": {"electrons_per_atom": 2.8, "centre_eV": -4.89, "lower_mark_eV": -7.6, "upper_mark_eV": -1.1}}, "states_at_the_fermi_level_per_eV_per_atom": 0.46, "mean_states_per_eV_per_atom_in_ranges_from_the_fermi_level": {"−1.5 to 0 eV": 1.08, "−0.3 to 0 eV": 0.46, "0 to 0.3 eV": 0.4, "0 to 1.5 eV": 0.33}, "shares_at_the_fermi_level_percent": {"Pd 4d": 67, "Si 3p": 13, "the rest": 21}, "states_at_the_fermi_level_per_eV_per_atom_of_its_element": {"Pd 4d": 0.41, "Zn 3d": 0.01, "Si 3p": 0.47}}, "structure": {"cell": {"a": 4.07, "c": 13.76}, "sites": [["Pd", "4e", 0, 0, 0.2511], ["Pd", "8g", 0, 0.5, 0.1092], ["Zn", "2a", 0, 0, 0], ["Si", "2b", 0, 0, 0.5]], "relaxed_in": "r²SCAN", "starting_structure": "a calculated one from the Alexandria database"}, "ground_state": {"method": "r²SCAN", "program": "our DFT code", "energy_above_hull_meV_per_atom": 86, "magnetic_order": "none"}, "notes_on_the_results": {"notes": ["Within 1.5 eV of the Fermi level the density of states, per eV and atom and averaged over about 0.1 eV, is highest (2.21) at −0.85 eV. It stays above half of that from −1.08 to −0.58 eV. Within 1.5 eV of the Fermi level it is lowest (0.27) at +1.25 eV."]}, "run_times": {"this_property": ["Our DFT code, r²SCAN single point with density of states (8 atoms, 9×9×9 k-mesh, 17×17×17 k-mesh for the density of states): 22 s on 16 vCPUs (AMD EPYC)."]}}